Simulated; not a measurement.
{"formula": "Hf3NiIr2ZnGa2", "space_group": "Amm2", "property": "Bader charges", "method": {"name": "r²SCAN, with Bader's analysis of the density", "program": "our DFT code", "known_error": "In our tests on over 100 crystals, our DFT code's and VASP's mean charges of an element differed by 0.01 e in the median, and by about 0.3 e at most, in perchlorates, where our DFT code's match a calculation with all the electrons."}, "notes": ["A Bader charge is not an oxidation state: in a salt it's usually smaller, and in an alloy it also counts how the atoms share the space.", "Our own script averages the atoms' charges, and gives any maximum of the density on a bond between two like atoms of a non-metal or metalloid to those atoms.", "Electrons between the atoms, as in an electride, count as an atom's unless the density has a maximum there.", "The values leave out spin–orbit coupling."], "values": {"mean_charges_e": {"Hf": 1.72, "Ni": -0.9, "Ir": -1.98, "Zn": -0.14, "Ga": -0.07}, "mean_basin_volumes_Å3": {"Hf": 13.1, "Ni": 15.2, "Ir": 23.2, "Zn": 14.5, "Ga": 15.3}}, "structure": {"cell": {"a": 3.225, "b": 12.5, "c": 7.233}, "sites": [["Hf", "2a", 0, 0, 0], ["Hf", "4d", 0, 0.1936, 0.4062], ["Ni", "2a", 0, 0, 0.6083], ["Ir", "4e", 0.5, 0.1685, 0.1021], ["Zn", "2b", 0.5, 0, 0.3418], ["Ga", "4e", 0.5, 0.1291, 0.7331]], "relaxed_in": "r²SCAN", "starting_structure": "a calculated one from the Open Quantum Materials Database"}, "ground_state": {"method": "r²SCAN", "program": "our DFT code", "energy_above_hull_meV_per_atom": 31, "magnetic_order": "none"}, "run_times": {"this_property": ["Our DFT code, r²SCAN single point with Bader charges (9 atoms, 600 k-points): 82 s on 4 vCPUs (AMD EPYC)."]}}